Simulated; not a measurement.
{"formula": "SrCaPdAl", "space_group": "R3m", "property": "Bader charges", "method": {"name": "r²SCAN+rVV10, with Bader's analysis of the density", "program": "our DFT code", "known_error": "In our tests on over 100 crystals, our DFT code's and VASP's mean charges of an element differed by 0.01 e in the median, and by about 0.3 e at most, in perchlorates, where our DFT code's match a calculation with all the electrons."}, "notes": ["A Bader charge is not an oxidation state: in a salt it's usually smaller, and in an alloy it also counts how the atoms share the space.", "Our own script averages the atoms' charges, and gives any maximum of the density on a bond between two like atoms of a non-metal or metalloid to those atoms.", "Electrons between the atoms, as in an electride, count as an atom's unless the density has a maximum there."], "values": {"mean_charges_e": {"Sr": 1.1, "Ca": 0.93, "Pd": -2.63, "Al": 0.6}, "mean_basin_volumes_Å3": {"Sr": 30.8, "Ca": 31.0, "Pd": 41.8, "Al": 22.8}}, "structure": {"cell": {"a": 4.327, "c": 23.382}, "sites": [["Sr", "3a", 0, 0, 0], ["Ca", "3a", 0, 0, 0.1778], ["Pd", "3a", 0, 0, 0.4278], ["Al", "3a", 0, 0, 0.7614]], "relaxed_in": "r²SCAN+rVV10", "starting_structure": "a calculated one from the Alexandria database"}, "ground_state": {"method": "r²SCAN+rVV10", "program": "our DFT code", "energy_above_hull_meV_per_atom": 88, "magnetic_order": "none"}, "run_times": {"this_property": ["Our DFT code, r²SCAN+rVV10 single point with Bader charges (4 atoms, 2,025 k-points): 29 s on 4 vCPUs (AMD EPYC)."]}}